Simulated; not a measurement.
{"formula": "Sr2CuWO6", "space_group": "I4/m", "property": "electric field gradients and quadrupole couplings", "method": {"name": "r²SCAN", "program": "dft", "known_error": "In our tests on 74 crystals, none a known magnet or with a U, 83 quadrupole couplings lay typically 10% from the measured ones, but small ones can be far off, and in four salts with nearly degenerate d orbitals Fe's Mössbauer splittings were mostly 1.6 to 3 times too large."}, "notes": ["The gradients are for atoms at rest. Vzz is the tensor's principal value of largest size. A coupling is the size of eQVzz/h, for the isotope's tabulated quadrupole moment Q (Stone, IAEA, INDC(NDS)-0833, 2021). A site's number counts its element's sites in the structure's order.", "Spin–orbit coupling is left out, which can move the gradients at and beside W. In our tests it moved some heavy elements' by next to nothing, and Bi's in Bi₂Se₃ by over half.", "We haven't compared a gradient at W with measurement, so the known error doesn't cover it.", "The gradients are those of the magnetic state, whose order, uneven filling of the orbitals or slight distortion can give a site a gradient or an asymmetry that the structure's symmetry forbids. Where it makes a site's atoms differ, the largest is given. An NQR line leaves out the hyperfine field of that order, which would split it.", "The remaining notes are on the crystal's structure and ground state.", "r²SCAN can choose the wrong magnetic order, or give one to a crystal that really has none."], "caution": "The crystal's structure or ground state is in some doubt; see the notes after the results.", "structure": {"cell": {"a": 5.391, "c": 8.543}, "sites": [["Sr", "4d", 0, 0.5, 0.25], ["Cu", "2a", 0, 0, 0], ["W", "2b", 0, 0, 0.5], ["O", "4e", 0, 0, 0.2753], ["O", "8h", 0.2062, 0.3, 0]], "relaxed_in": "r²SCAN", "starting_structure": "a measured one from the Crystallography Open Database"}, "values": {"sites": {"Sr": {"Vzz_1e21_V_per_m2": -3.25, "asymmetry": 0.0, "isotope": "87Sr", "quadrupole_coupling_size_MHz": 24.0, "highest_NQR_line_MHz": 3.99}, "Cu": {"Vzz_1e21_V_per_m2": -17.1, "asymmetry": 0.0, "Vzz_axis": "along c", "isotope": "63Cu", "quadrupole_coupling_size_MHz": 90.8, "highest_NQR_line_MHz": 45.4}, "W": {"Vzz_1e21_V_per_m2": -6.5, "asymmetry": 0.17}, "O1": {"Vzz_1e21_V_per_m2": 0.48, "asymmetry": 0.01, "isotope": "17O", "quadrupole_coupling_size_MHz": 0.298, "highest_NQR_line_MHz": 0.089}, "O2": {"Vzz_1e21_V_per_m2": 4.83, "asymmetry": 0.33, "isotope": "17O", "quadrupole_coupling_size_MHz": 2.99, "highest_NQR_line_MHz": 0.878}}}, "ground_state": {"method": "r²SCAN", "program": "dft", "energy_above_hull_meV_per_atom": 24, "magnetic_order": "antiferromagnetic"}, "notes_on_the_results": {"notes": ["By Löwdin's projections, Cu's d orbitals hold 9.26 electrons, and dxy + dx²−y² − (dxz + dyz)/2 − dz² is −0.63, with z along the axis of Vzz. These counts move charge from anions to cations, so they compare only between sites with like neighbours, and to about 0.03 electron. A positive imbalance makes Vzz more positive, but uneven p orbitals, which aren't counted, often outweigh it.", "The remaining notes are on the crystal's structure and ground state.", "Learned potentials relaxed some other structures of this formula and put them higher, and DFT didn't calculate them, so one may still be lower.", "Without a U, the gap in r²SCAN of a compound with moments on an open d shell can be several times too narrow."]}, "run_times": {"this_property": ["r²SCAN single point with electric field gradients (20 atoms, 168 k-points, spin-polarised): 63 s on 16 vCPUs (AMD EPYC).", "r²SCAN single point (20 atoms, 168 k-points, spin-polarised): 57 s on 16 vCPUs (AMD EPYC).", "Together these used 32 vCPU-minutes."]}}